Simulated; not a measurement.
{"formula": "Cu2P3O9", "space_group": "C2/m", "property": "Bader charges", "method": {"name": "r²SCAN+U (U = 3 eV on Cu), with Bader's analysis of the density", "program": "our DFT code", "known_error": "In our tests on over 100 crystals, our DFT code's and VASP's mean charges of an element differed by 0.01 e in the median, and by about 0.3 e at most, in perchlorates, where our DFT code's match a calculation with all the electrons."}, "notes": ["Sites are numbered by element in the order of the structure's list, and are given only where an element's atoms differ by 0.05 e or more.", "A Bader charge is not an oxidation state: in a salt it's usually smaller, and in an alloy it also counts how the atoms share the space.", "Our own script averages the atoms' charges, and gives any maximum of the density on a bond between two like atoms of a non-metal or metalloid to those atoms.", "The remaining notes are on the crystal's structure and ground state.", "r²SCAN+U can choose the wrong magnetic order, or give one to a crystal that really has none.", "With a U, an order of the d orbitals can distort a crystal far more than it really does."], "caution": "Some of these results are doubtful; see the notes after them.", "structure": {"cell": {"a": 6.552, "b": 10.905, "c": 9.536, "beta": 96.39}, "sites": [["Cu", "4g", 0, 0.1454, 0], ["Cu", "4h", 0, 0.155, 0.5], ["P", "4i", 0.2448, 0, 0.753], ["P", "8j", 0.1305, 0.3665, 0.7459], ["O", "4i", 0.1105, 0, 0.8689], ["O", "4i", 0.1379, 0, 0.6035], ["O", "4i", 0.3047, 0, 0.3039], ["O", "8j", 0.1037, 0.3868, 0.2271], ["O", "8j", 0.1448, 0.2835, 0.6241], ["O", "8j", 0.2408, 0.3331, 0.8858]], "relaxed_in": "r²SCAN+U (U = 3 eV on Cu)", "starting_structure": "a calculated one from the Alexandria database"}, "values": {"mean_charges_e": null}, "ground_state": {"method": "r²SCAN+U", "program": "our DFT code", "energy_above_hull_meV_per_atom": 64, "magnetic_order": "ferromagnetic", "kind_of_order_is_decided_in_this_method": false}, "notes_on_the_results": {"notes": ["A run for this analysis departs from the ground state's: a moment differs by 0.76 μB. So one of the two isn't converged, or they are in different states. For that reason its figures, which follow, don't count as the crystal's values.", "Bader charges, in e, as each element's mean: Cu +1.10, P +3.88 and O −1.54.", "Where an element's atoms differ, their charges by site are: O1 −1.51, O2 −1.47, O3 −1.61, O4 −1.61, O5 −1.51 and O6 −1.49.", "The atoms' regions have mean volumes, in Å³, of: Cu 12.2, P 2.9 and O 15.0.", "The remaining notes are on the crystal's structure and ground state.", "The crystal's relaxation moved far from the starting structure.", "The crystal's relaxation began in space group P6_3/mcm with 28 atoms in the primitive cell, and didn't keep that symmetry.", "The lowest calculated mixture of competing phases rests on the fitted energy of Cu, with which that metal's compounds are usually off by 0.1 eV for each of its atoms, and seldom by over 0.3. Alloys and other metal-rich compounds of Cu are left out in r²SCAN+U, and one of them might lower the mixture.", "The magnetic order is undecided, since the lowest states are too close to rank with confidence.", "The ground state's Fermi level lies about 0.2 eV above a gap of about 1.5 eV, with 2 electrons between them for every 28 atoms, and about 0.3 eV below a gap of about 2.2 eV, with 2 holes between them for every 28 atoms.", "The crystal comes out as a metal with its U, which suits insulators: a U favours moments, and an order of charges or orbitals that would open a gap can be missed."]}, "run_times": {"this_property": ["Our DFT code, r²SCAN+U single point with Bader charges (28 atoms, 288 k-points, spin-polarised): 2.9 min on 16 vCPUs (AMD EPYC)."]}}